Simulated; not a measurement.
{"formula": "SrRhPdGa2", "space_group": "P4/nmm", "property": "orbital make-up of the electronic states", "method": {"name": "r²SCAN, with Löwdin's projections of the states", "program": "our DFT code", "known_error": "In our tests on 61 crystals, our DFT code and VASP agreed within 0.05 eV on a centre and 1 point on a share nine times in ten, but another choice of orbitals often changes a share by 10 to 60% of itself, and typically moves a centre by 0.1 eV, or by 0.3 for an early metal's d and 0.7 for a metal's p."}, "notes": ["Our DFT code projects the states on free atoms' orbitals, made orthogonal by Löwdin's method, and our own script averages over energy, so counts and shares are approximate.", "A shell's centre is the mean energy of the middle 80% of its filled states, over all its element's atoms, and its marks are the means around their 10% and 90% points. Its count includes its share of the bonds, so a formally empty shell has one too.", "Energies are from the Fermi level, and states are counted down to −12 eV, or −17 for Ga 4s and Ga 4p. A shell may have gaps between its marks, so its centre is a mean and needn't be a level. Weight in a distant band can pull a mark far out, and the centre too.", "Densities of states are of both spins, and are converged to about 5%, except beside narrow peaks and in dips. Those at the Fermi level are averaged over about 0.1 eV, so beside a steep edge they take in its tail.", "The rest of the states lies in shells that aren't named, such as most elements' outer s, or in no orbital, as between the atoms. Most metals' empty p shells aren't projected on, so their neighbours' counts and shares take in part of that weight.", "The empty d shell of Sr is projected on for the shares, and not for the counts.", "The d shell of Sr is wide enough to take in part of the neighbours' states, so its weight at the Fermi level can be too high."], "values": {"filled_shells": {"Rh 4d": {"electrons_per_atom": 8.6, "centre_eV": -2.38, "lower_mark_eV": -4.0, "upper_mark_eV": -1.3}, "Pd 4d": {"electrons_per_atom": 9.4, "centre_eV": -3.37, "lower_mark_eV": -4.7, "upper_mark_eV": -2.3}, "Ga 4s": {"electrons_per_atom": 1.3, "centre_eV": -6.66, "lower_mark_eV": -8.2, "upper_mark_eV": -2.3}, "Ga 4p": {"electrons_per_atom": 2.2, "centre_eV": -2.84, "lower_mark_eV": -5.5, "upper_mark_eV": -0.4}}, "states_at_the_fermi_level_per_eV_per_atom": 0.5, "mean_states_per_eV_per_atom_in_ranges_from_the_fermi_level": {"−1.5 to 0 eV": 0.42, "−0.3 to 0 eV": 0.51, "0 to 0.3 eV": 0.5, "0 to 1.5 eV": 0.5}, "shares_at_the_fermi_level_percent": {"Ga 4p": 41, "Rh 4d": 19, "Sr 4d": 15, "Pd 4d": 12, "Ga 4s": 5, "the rest": 9}, "states_at_the_fermi_level_per_eV_per_atom_of_its_element": {"Sr 4d": 0.36, "Rh 4d": 0.48, "Pd 4d": 0.29, "Ga 4s": 0.064, "Ga 4p": 0.51}}, "structure": {"origin_choice": 2, "cell": {"a": 4.402, "c": 10.019}, "sites": [["Sr", "2c", 0.25, 0.25, 0.2482], ["Rh", "2c", 0.25, 0.25, 0.6224], ["Pd", "2a", 0.75, 0.25, 0], ["Ga", "2b", 0.75, 0.25, 0.5], ["Ga", "2c", 0.25, 0.25, 0.8721]], "relaxed_in": "r²SCAN", "starting_structure": "a calculated one from the Open Quantum Materials Database"}, "ground_state": {"method": "r²SCAN", "program": "our DFT code", "energy_above_hull_meV_per_atom": 35, "magnetic_order": "none"}, "notes_on_the_results": {"notes": ["Within 1.5 eV of the Fermi level the density of states, per eV and atom and averaged over about 0.1 eV, is highest (0.57) at −1.45 eV. Within 1.5 eV of the Fermi level it is lowest (0.30) at −0.95 eV."]}, "run_times": {"this_property": ["Our DFT code, r²SCAN single point with density of states, 2 runs (10 atoms, 256 k-points, 1,575-point k-mesh for the density of states): 12 to 14 s each on 16 vCPUs (AMD EPYC).", "Of these, the runs added for the analysis of the shells (methods run: r²SCAN) used 3.2 vCPU-minutes.", "Of these, the runs added for the analysis of the Fermi level (methods run: r²SCAN) used 3.7 vCPU-minutes.", "A calculation may also rest on runs that weren't added for it."]}}